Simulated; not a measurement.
{"formula": "TiCr", "space_group": "P2_1/m", "property": "electric field gradients and quadrupole couplings", "method": {"name": "r²SCAN", "program": "dft", "known_error": "In our tests on 74 crystals, none a known magnet or with a U, 83 quadrupole couplings lay typically 10% from the measured ones, but small ones can be far off, and in four salts with nearly degenerate d orbitals Fe's Mössbauer splittings were mostly 1.6 to 3 times too large."}, "notes": ["The gradients are for atoms at rest. Vzz is the tensor's principal value of largest size. A coupling is the size of eQVzz/h, for the isotope's tabulated quadrupole moment Q (Stone, IAEA, INDC(NDS)-0833, 2021). A site's number counts its element's sites in the structure's order.", "The gradients are those of the magnetic state, whose order, uneven filling of the orbitals or slight distortion can give a site a gradient or an asymmetry that the structure's symmetry forbids. Where it makes a site's atoms differ, the largest is given. An NQR line leaves out the hyperfine field of that order, which would split it.", "The remaining notes are on the crystal's structure and ground state.", "r²SCAN puts the magnetic metals Cr, Fe and Co too low in energy beside many of their compounds, so one that has been made can seem unstable, most of all where that element is among its competing phases.", "r²SCAN can give a metal moments that are too large, or that the real one lacks, and can choose the wrong order."], "caution": "Some of these results are doubtful; see the notes after them.", "values": {"sites": {"Ti1": {"Vzz_1e21_V_per_m2": -0.56, "asymmetry": 0.91, "Vzz_axis": "at 28° to its shortest bond (to Cr)", "isotope": "49Ti", "quadrupole_coupling_size_MHz": 3.37, "highest_NQR_line_MHz": 0.658}, "Ti2": {"Vzz_1e21_V_per_m2": 0.94, "asymmetry": 0.68, "Vzz_axis": "along b", "isotope": "49Ti", "quadrupole_coupling_size_MHz": 5.62, "highest_NQR_line_MHz": 1.15}, "Cr1": {"Vzz_1e21_V_per_m2": -0.79, "asymmetry": 0.32, "isotope": "53Cr", "quadrupole_coupling_size_MHz": 2.85, "highest_NQR_line_MHz": 1.45}, "Cr2": {"Vzz_1e21_V_per_m2": 1.22, "asymmetry": 0.13, "isotope": "53Cr", "quadrupole_coupling_size_MHz": 4.43, "highest_NQR_line_MHz": 2.22}}}, "structure": {"cell": {"a": 5.17, "b": 4.349, "c": 5.383, "beta": 100.73}, "sites": [["Ti", "2e", 0.1165, 0.25, 0.1828], ["Ti", "2e", 0.6626, 0.25, 0.4456], ["Cr", "2e", 0.1496, 0.25, 0.6969], ["Cr", "2e", 0.6092, 0.25, 0.9364]], "relaxed_in": "r²SCAN", "starting_structure": "a calculated one from the Open Quantum Materials Database"}, "ground_state": {"method": "r²SCAN", "program": "dft", "energy_above_hull_meV_per_atom": 76, "magnetic_order": "antiferromagnetic"}, "notes_on_the_results": {"notes": ["At Cr1 and Cr2, a coarser mesh of k-points may change the gradient by up to a quarter, or by 0.04 × 10²¹ V/m² where it is small.", "Where the asymmetry is near 1, Vzz's sign and axis say little."]}, "run_times": {"this_property": ["r²SCAN single point with electric field gradients, 2 runs (16 atoms, spin-polarised): 82 s (378 k-points) and 2.4 min (792 k-points) on 16 vCPUs (Intel Xeon)."]}}